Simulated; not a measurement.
{"property": "hyperfine couplings of a paramagnetic defect, as ESR and ENDOR would see them", "host": "rock-salt MgO", "formula": "MgO", "defect": "Ga on a site of Mg next to a vacancy of Mg", "symbol": "Ga_Mg–v_Mg", "charge": 0, "spin_S": "1/2", "method": "Every coupling is calculated by DFT, and not measured, in the plane-wave PAW program VASP 6.6.1 (a patched build), with the tensors as in Szász, Hornos, Marsman and Gali (Phys. Rev. B 88, 075202). Each is under its method's name: the screened hybrid HSE06; DD-PBE0, an unscreened hybrid with a share of 1/ε∞ = 0.333 of exact exchange (with ε∞ from r²SCAN in our DFT code); the meta-GGA r²SCAN; or the GGA PBEsol. With less exact exchange a trapped carrier tends to spread further. The cell has 160 sites, on r²SCAN's lattice from our DFT code, with the Γ point alone, a cutoff of 405 eV and the PAW files Ga_d_GW, Mg_pv and O. The starting structure and the spin came from an earlier search over sites, shapes and spins, in r²SCAN and HSE06 in our DFT code. HSE06 relaxed it at that spin, aiming at forces under 0.05 eV/Å. Each method was then made self-consistent at that one structure and spin, from HSE06's orbitals. The contact term includes VASP's perturbative term for the core's polarisation at O, which VASP finds with a GGA's potential in every method. It leaves out the frozen core's polarisation at Ga and Mg. The calculation is scalar-relativistic, with no spin–orbit coupling, and so has no g shift and no orbital term. It has no vibrations either. Nuclear spins, moments and abundances are from EasySpin's table, after Stone (IAEA INDC(NDS)-0658 and 0650).", "lab_check": "For nuclei other than transition-metal guests' own, the method passed its check against 73 measured couplings of 45 centres: HSE06's median error in a coupling's size was 7%, with 65 within 30%. DD-PBE0's was 7%, r²SCAN's 10% and PBEsol's 19%. HSE06's median error in 16 measured quadrupole couplings' sizes was 8%, and 58 of 71 centres had the point group of their source's model. Signs weren't checked, and many of the measured values were read from abstracts or from others' tables. Another 8 measured centres have no finished calculation.", "known_error": "In tests in HSE06 on a few centres, the largest coupling of the atom with the most spin changed by up to 7% in a cell twice as large (5 centres, in SiC, AlN, Si₃N₄ and HfO₂), by up to 3% with a higher cutoff and finer grids (9 centres), and by under 1% when relaxed further (10). In the first two of those tests, weaker couplings changed by up to 11% and 6%. All of those were at the Γ point. For five more centres in smaller cells of InGaZnO₄, In₂O₃ and ZnO, three of them at a mean-value point, the higher cutoff and finer grids changed none by over 4%. In narrower gaps the spin reaches further, and the errors are larger: for Se⁺ in Si, in PBEsol, 512 sites on a mesh changed the nearest Si's coupling by about 20%, and a weaker one by over a factor of two. Each PAW file was tested on a few small radicals or free ions, against all-electron X2C in PySCF in the same functional, with the coupling's operator by our own code. Each isotope below has VASP's error in a for the worst test with s-like spin, and for the worst with pure p or d spin, whose a comes from polarisation alone, where there was such a test. Those errors are percentages of the all-electron HSE06 value, and a positive one lies on the side away from zero. With p or d spin, much of r²SCAN's and PBEsol's difference from HSE06 in a is this error in the core's treatment, so b and the atoms' spins compare the functionals more fairly. The field gradients weren't tested in that way. Quadrupole couplings of B, Zn, Ga, Ge and In may be somewhat off. Searching 61 defects again, with three times the random moves, found a lower state at 7 of their 183 stable charges (4%).", "definitions": "Couplings are for H = S·A·I, with the state's whole spin S, and include the sign of the isotope's magnetic moment. The isotropic part a is the contact term. The axial part b is half of the dipolar principal value of largest size, so an axial tensor has a + 2b along its axis and a − b across it. At g = 2, 28.0 MHz splits a line by 1 mT. Vzz is the electric field gradient's principal value of largest size, and η is |Vxx − Vyy|/|Vzz|. In the methods other than HSE06, b and Vzz are from the principal values whose axes lie nearest to HSE06's. An atom's spin is the net spin, in electrons, of all the space that is nearer to it than to any other atom, so a vacancy's is shared among its neighbours. The parts by angular momentum are those within its PAW sphere, which misses much of a diffuse orbital and can take in some of a neighbour's. Places are in Å from the defect's middle. They and the axes are in the Cartesian frame of the primitive cell below. A small v is a vacancy.", "notes": ["DD-PBE0 gathers the spin more tightly, and has a force of 0.2 eV/Å at this structure. In a host that screens so weakly HSE06 can still spread a hole too far."], "structure_in_HSE06": {"in_words": "One Ga lies on a 6-fold site of Mg, with 6 O at 1.95 to 2.13 Å. A 6-fold site of Mg is empty, 2.87 Å from the Ga.", "atoms_as_element_x_y_z_spin": ["Ga 1.01 1.01 0.00 0.00", "O 1.20 -0.92 0.00 0.00", "O -0.94 1.21 0.00 0.01", "O 1.08 1.09 -2.03 0.00", "O 1.08 1.09 2.03 0.00", "O -3.11 -1.01 0.00 0.78", "O 1.10 3.14 0.00 0.00", "O 3.14 1.10 0.00 0.00", "O -1.03 -3.24 0.00 0.03", "O -1.03 -1.01 -2.23 0.03", "O -1.03 -1.01 2.23 0.03", "Mg 1.02 -3.07 0.00 0.00", "Mg -1.02 -3.06 -2.04 0.00", "Mg -1.02 -3.06 2.04 0.00", "Mg 1.02 -1.03 -2.06 0.00", "Mg 1.02 -1.03 2.07 0.00", "Mg -1.03 1.03 2.07 0.00", "Mg -1.03 1.03 -2.07 0.00"]}, "spin_on_all_atoms_by_element": {"HSE06": {"Ga": 0.0, "Mg": -0.02, "O": 1.02}, "DD-PBE0": {"Ga": 0.0, "Mg": -0.01, "O": 1.01}, "r²SCAN": {"Ga": 0.0, "Mg": -0.02, "O": 1.02}, "PBEsol": {"Ga": 0.0, "Mg": -0.01, "O": 1.01}}, "isotopes": {"⁶⁹Ga": {"I": "3/2", "γ/2π_MHz/T": 10.248, "Q_barn": 0.171, "natural_abundance_percent": 60.108, "tests_on_radicals": {"with s-like spin": {"all_electron_a_in_HSE06_MHz": 1783, "VASP's_error_percent": {"HSE06": -1, "r²SCAN": -3, "PBEsol": 0}}, "with pure p spin": {"all_electron_a_in_HSE06_MHz": -310, "VASP's_error_percent": {"HSE06": 22, "r²SCAN": 31, "PBEsol": 5}}, "VASP's_error_in_b_in_HSE06_percent": -2}}, "¹⁷O": {"I": "5/2", "γ/2π_MHz/T": -5.774, "Q_barn": -0.0256, "natural_abundance_percent": 0.038, "tests_on_radicals": {"with s-like spin": {"all_electron_a_in_HSE06_MHz": -275, "VASP's_error_percent": {"HSE06": 3, "r²SCAN": 15, "PBEsol": 6}}, "with pure p spin": {"all_electron_a_in_HSE06_MHz": -58.8, "VASP's_error_percent": {"HSE06": 5, "r²SCAN": 69, "PBEsol": 19}}, "VASP's_error_in_b_in_HSE06_percent": 2}}, "²⁵Mg": {"I": "5/2", "γ/2π_MHz/T": -2.608, "Q_barn": 0.199, "natural_abundance_percent": 10.0, "tests_on_radicals": {"with s-like spin": {"all_electron_a_in_HSE06_MHz": -177, "VASP's_error_percent": {"HSE06": 0, "r²SCAN": -6, "PBEsol": 0}}, "VASP's_error_in_b_in_HSE06_percent": 1}}}, "about_the_shells": "No symmetry was imposed on the runs. The approximate point group has those of the crystal's operations that keep the nearby atoms within 0.07 Å (0.2 Å in a flexible network, if its bonds match), and the main spins and their couplings within 15%, in HSE06 or on a mesh if one was run. Spins and tensors are averaged over it, since the supercell and its k-point often have less symmetry than the defect. Where they split like nuclei by more than that, the group found is too low. A shell is the nuclei of one element that lie about as far from the defect's middle and whose principal values match within about 5% of the largest, by symmetry or by chance. Its values are their mean, and its place, neighbours and axis are those of one of them. Only the defect's own atoms, those with the most spin and the most strongly coupled are given, and none that lies nearly as close to the defect's image in the next cell. The values are for one frozen structure, whose spin can be gathered on fewer atoms than ESR finds. A real centre that hops or tunnels between like distortions shows their average, and one on another of the host's sites may differ.", "approximate_point_group": "Cs", "shells": [{"nucleus": "⁶⁹Ga", "count": 1, "role": "the defect's own", "place_Å": "1.01 1.01 0.00", "from_the_nearest_atom_with_the_most_spin_Å": 4.6, "neighbours": "6 O at 1.95 to 2.13 Å", "spin_on_each_atom": {"HSE06": 0.0, "DD-PBE0": 0.0, "r²SCAN": 0.0, "PBEsol": 0.0}, "isotropic_a_MHz": {"HSE06": -2.33, "DD-PBE0": -1.74, "r²SCAN": -3.2, "PBEsol": -2.9}, "axial_b_MHz": {"HSE06": 0.22, "DD-PBE0": 0.2, "r²SCAN": 0.24, "PBEsol": 0.28}, "principal_values_in_HSE06_MHz": [-2.56, -2.54, -1.9], "axis_of_b_in_HSE06": "0.96 0.29 0.00", "quadrupole_coupling_eQVzz/h_MHz": {"HSE06": -8.6, "DD-PBE0": -8.72, "r²SCAN": -8.39, "PBEsol": -8.34}, "η_in_HSE06": 0.4}, {"nucleus": "¹⁷O", "count": 1, "role": "the one with the most spin in HSE06", "place_Å": "-3.11 -1.01 0.00", "neighbours": "5 Mg at 2.13 to 2.23 Å", "spin_on_each_atom": {"HSE06": 0.779, "DD-PBE0": 0.846, "r²SCAN": 0.6, "PBEsol": 0.464}, "spin_in_its_sphere_in_HSE06": {"s": 0.012, "p": 0.621}, "isotropic_a_MHz": {"HSE06": -47.2, "DD-PBE0": -53.3, "r²SCAN": -76.3, "PBEsol": -22.3}, "core's_part_of_a_in_HSE06_MHz": 97.0, "axial_b_MHz": {"HSE06": -116, "DD-PBE0": -124, "r²SCAN": -90.2, "PBEsol": -67.7}, "principal_values_in_HSE06_MHz": [-278, 68.3, 68.3], "axis_of_b_in_HSE06": "1.00 -0.06 0.00", "quadrupole_coupling_eQVzz/h_MHz": {"HSE06": -14.5, "DD-PBE0": -15.8, "r²SCAN": -10.9, "PBEsol": -7.86}, "η_in_HSE06": 0.01}, {"nucleus": "¹⁷O", "count": 1, "place_Å": "-1.03 -3.24 0.00", "from_the_nearest_atom_with_the_most_spin_Å": 3.05, "neighbours": "5 Mg at 2.00 to 2.05 Å", "spin_on_each_atom": {"HSE06": 0.034, "DD-PBE0": 0.023, "r²SCAN": 0.059, "PBEsol": 0.066}, "spin_in_its_sphere_in_HSE06": {"s": 0.001, "p": 0.031}, "isotropic_a_MHz": {"HSE06": -3.49, "DD-PBE0": -3.53, "r²SCAN": -6.43, "PBEsol": -2.43}, "core's_part_of_a_in_HSE06_MHz": 4.9, "axial_b_MHz": {"HSE06": -6.02, "DD-PBE0": -4.33, "r²SCAN": -9.5, "PBEsol": -10.0}, "principal_values_in_HSE06_MHz": [-15.5, 2.54, 2.53], "axis_of_b_in_HSE06": "-0.56 0.83 0.00", "quadrupole_coupling_eQVzz/h_MHz": {"HSE06": 1.06, "DD-PBE0": 1.11, "r²SCAN": 0.94, "PBEsol": 0.99}, "η_in_HSE06": 0.61}, {"nucleus": "¹⁷O", "count": 2, "place_Å": "-1.03 -1.01 -2.23", "from_the_nearest_atom_with_the_most_spin_Å": 3.05, "neighbours": "5 Mg at 2.00 to 2.06 Å", "spin_on_each_atom": {"HSE06": 0.032, "DD-PBE0": 0.021, "r²SCAN": 0.058, "PBEsol": 0.064}, "spin_in_its_sphere_in_HSE06": {"s": 0.001, "p": 0.029}, "isotropic_a_MHz": {"HSE06": -3.54, "DD-PBE0": -3.37, "r²SCAN": -6.81, "PBEsol": -2.65}, "core's_part_of_a_in_HSE06_MHz": 4.55, "axial_b_MHz": {"HSE06": -5.61, "DD-PBE0": -3.96, "r²SCAN": -9.31, "PBEsol": -9.64}, "principal_values_in_HSE06_MHz": [-14.8, 2.07, 2.06], "axis_of_b_in_HSE06": "-0.53 0.04 0.84", "quadrupole_coupling_eQVzz/h_MHz": {"HSE06": 1.13, "DD-PBE0": 1.19, "r²SCAN": 0.97, "PBEsol": 1.05}, "η_in_HSE06": 0.41}, {"nucleus": "¹⁷O", "count": 1, "place_Å": "-5.19 1.06 0.00", "from_the_nearest_atom_with_the_most_spin_Å": 2.93, "neighbours": "6 Mg at 2.08 to 2.14 Å", "spin_on_each_atom": {"HSE06": 0.031, "DD-PBE0": 0.025, "r²SCAN": 0.04, "PBEsol": 0.044}, "spin_in_its_sphere_in_HSE06": {"s": 0.001, "p": 0.028}, "isotropic_a_MHz": {"HSE06": -2.66, "DD-PBE0": -3.15, "r²SCAN": -4.79, "PBEsol": -1.7}, "core's_part_of_a_in_HSE06_MHz": 4.58, "axial_b_MHz": {"HSE06": -5.67, "DD-PBE0": -4.78, "r²SCAN": -6.84, "PBEsol": -7.02}, "principal_values_in_HSE06_MHz": [-14.0, 3.02, 3.0], "axis_of_b_in_HSE06": "0.72 -0.70 0.00", "quadrupole_coupling_eQVzz/h_MHz": {"HSE06": -0.82, "DD-PBE0": -0.75, "r²SCAN": -0.86, "PBEsol": -0.83}, "η_in_HSE06": 0.54}, {"nucleus": "¹⁷O", "count": 2, "place_Å": "-5.20 -1.02 -2.08", "from_the_nearest_atom_with_the_most_spin_Å": 2.94, "neighbours": "6 Mg at 2.08 to 2.14 Å", "spin_on_each_atom": {"HSE06": 0.027, "DD-PBE0": 0.022, "r²SCAN": 0.032, "PBEsol": 0.035}, "spin_in_its_sphere_in_HSE06": {"s": 0.001, "p": 0.024}, "isotropic_a_MHz": {"HSE06": -2.13, "DD-PBE0": -2.55, "r²SCAN": -3.6, "PBEsol": -1.12}, "core's_part_of_a_in_HSE06_MHz": 3.9, "axial_b_MHz": {"HSE06": -4.88, "DD-PBE0": -4.15, "r²SCAN": -5.6, "PBEsol": -5.64}, "principal_values_in_HSE06_MHz": [-11.9, 2.76, 2.73], "axis_of_b_in_HSE06": "0.72 -0.02 0.69", "quadrupole_coupling_eQVzz/h_MHz": {"HSE06": -0.68, "DD-PBE0": -0.64, "r²SCAN": -0.68, "PBEsol": -0.65}, "η_in_HSE06": 0.59}, {"nucleus": "¹⁷O", "count": 1, "place_Å": "-5.20 -3.09 0.00", "from_the_nearest_atom_with_the_most_spin_Å": 2.95, "neighbours": "6 Mg at 2.08 to 2.15 Å", "spin_on_each_atom": {"HSE06": 0.022, "DD-PBE0": 0.018, "r²SCAN": 0.026, "PBEsol": 0.028}, "spin_in_its_sphere_in_HSE06": {"p": 0.02}, "isotropic_a_MHz": {"HSE06": -1.59, "DD-PBE0": -1.94, "r²SCAN": -2.69, "PBEsol": -0.7}, "core's_part_of_a_in_HSE06_MHz": 3.27, "axial_b_MHz": {"HSE06": -4.14, "DD-PBE0": -3.54, "r²SCAN": -4.64, "PBEsol": -4.63}, "principal_values_in_HSE06_MHz": [-9.88, 2.56, 2.54], "axis_of_b_in_HSE06": "0.73 0.68 0.00", "quadrupole_coupling_eQVzz/h_MHz": {"HSE06": -0.62, "DD-PBE0": -0.58, "r²SCAN": -0.59, "PBEsol": -0.58}, "η_in_HSE06": 0.66}, {"nucleus": "²⁵Mg", "count": 1, "place_Å": "-5.34 -1.02 0.00", "from_the_nearest_atom_with_the_most_spin_Å": 2.23, "neighbours": "6 O at 2.01 to 2.23 Å", "spin_on_each_atom": {"HSE06": 0.008, "DD-PBE0": 0.01, "r²SCAN": 0.005, "PBEsol": 0.006}, "spin_in_its_sphere_in_HSE06": {"s": -0.002, "p": 0.001, "d": 0.003}, "isotropic_a_MHz": {"HSE06": 5.53, "DD-PBE0": 5.04, "r²SCAN": 4.3, "PBEsol": 2.7}, "axial_b_MHz": {"HSE06": -0.83, "DD-PBE0": -0.94, "r²SCAN": -0.61, "PBEsol": -0.49}, "principal_values_in_HSE06_MHz": [6.36, 6.36, 3.88], "axis_of_b_in_HSE06": "1.00 -0.01 0.00", "quadrupole_coupling_eQVzz/h_MHz": {"HSE06": 5.97, "DD-PBE0": 6.83, "r²SCAN": 4.09, "PBEsol": 2.51}, "η_in_HSE06": 0.02}], "agreement_between_methods": {"about": "Each is against HSE06. The overlap is 1 − Σ|s − s′|/Σ(|s| + |s′|) over all atoms, and is 1 where their spins are the same. The counts and the mean are over the shells above that have a principal value of 5 MHz or more in HSE06, and the mean is of the changes' sizes, in the principal value whose axis lies nearest to that of HSE06's largest.", "DD-PBE0": {"overlap_of_the_atoms'_spins": 0.93, "shells_with_the_same_sign_of_a": "7 of 7", "same_strongest_shell": true, "mean_change_in_the_largest_principal_value_percent": 12}, "r²SCAN": {"overlap_of_the_atoms'_spins": 0.83, "shells_with_the_same_sign_of_a": "7 of 7", "same_strongest_shell": true, "mean_change_in_the_largest_principal_value_percent": 35}, "PBEsol": {"overlap_of_the_atoms'_spins": 0.7, "shells_with_the_same_sign_of_a": "7 of 7", "same_strongest_shell": true, "mean_change_in_the_largest_principal_value_percent": 29}}, "host_crystal": {"space_group": "Fm-3m", "primitive_cell_Å": ["2.1019 -2.1019 0.0000", "-2.1019 0.0000 -2.1019", "2.1019 2.1019 0.0000"], "supercell_matrix": [[1, 4, 5], [-1, -2, 3], [3, -2, -1]], "nearest_image_Å": 12.6}, "run_times": ["a rough start in PBEsol or PBEsol+U, an HSE06 relaxation, and the couplings in HSE06 and then in the three other methods, in VASP (159 atoms): 3,856 s on 16 vCPUs (AMD EPYC)."]}